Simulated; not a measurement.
{"formula": "KCN", "space_group": "R3m", "property": "spin–orbit splittings at the band edges", "method": {"name": "r²SCAN with spin–orbit coupling", "program": "dft", "known_error": "In our tests on 11 semiconductors with no atom heavier than tellurium, r²SCAN's split-off energies were typically 5% under the measured ones (in Carrier and Wei, arXiv:cond-mat/0403409), while its gaps are usually too narrow, and its spin splittings have had only one test against measurement (Sakano et al., arXiv:1205.3005)."}, "notes": ["The bands, and so the gap, were made self-consistent with spin–orbit coupling, with no atom moved.", "Coordinates of k are in the reciprocal axes of the conventional cell.", "The remaining notes are on the crystal's structure and ground state.", "The gap in r²SCAN is typically 20 to 30% too narrow, by our tests."], "values": {"r²SCAN_gap_without_the_coupling_eV": 5.5, "r²SCAN_gap_with_the_coupling_eV": 5.5, "valence_top_at": "zone-boundary point k = (0, 0, 1.5)", "conduction_bottom_at": "Γ", "valence_spin_splitting_meV": 0, "valence_spin_splitting_coefficient_α_eV_Å": "under 0.05", "conduction_spin_splitting_meV": 0, "conduction_spin_splitting_coefficient_α_eV_Å": "under 0.05"}, "structure": {"cell": {"a": 5.321, "c": 7.08}, "sites": [["K", "3a", 0, 0, 0], ["C", "3a", 0, 0, 0.4315], ["N", "3a", 0, 0, 0.5967]], "relaxed_in": "r²SCAN", "starting_structure": "a calculated one from the Materials Project"}, "ground_state": {"method": "r²SCAN", "program": "dft", "energy_above_hull_meV_per_atom": 150, "magnetic_order": "none"}, "notes_on_the_results": {"notes": ["Without the coupling, neither edge is a threefold level that lies clear of the other bands, so no split-off energy is given.", "Spins at the valence edge: the band's two branches lie within 1 meV of each other. Near the zone-boundary point k = (0, 0, 1.5) they have no splitting that is linear in k, or one with a coefficient under 0.05 eV Å.", "Spins at the conduction edge: the band's two branches lie within 1 meV of each other. Near Γ they have no splitting that is linear in k, or one with a coefficient under 0.05 eV Å.", "The remaining notes are on the crystal's structure and ground state.", "The crystal's relaxation began in space group Cm with 3 atoms in the primitive cell, and ended within 0.03 Å of the higher symmetry of space group R3m.", "Another structure of this formula, one from the Materials Project in space group Cc, lies 27 meV per atom below the crystal."]}, "run_times": {"this_property": ["r²SCAN+SOC single point with band energies (3 atoms, 144 k-points, with a search for the band edges over many further k-points): 16 s on 4 vCPUs (AMD EPYC)."]}}